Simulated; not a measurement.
{"formula": "BaAuF6", "space_group": "P-1", "property": "band gap and magnetic moments under pressure", "method": {"name": "r²SCAN, from cells of slightly less and more volume with the shape and atoms relaxed, at 0 K", "program": "dft", "known_error": "In our tests of r²SCAN on nine mostly stiff crystals without moments, the gap's dE/d ln V was on average 1.0 eV from the measured one and its dE/dP 7 meV per GPa, though a soft crystal's error per GPa can be many times that, and those tests say nothing of a magnet's slopes."}, "notes": ["The slopes leave out spin–orbit coupling, which can change them.", "The remaining notes are on the crystal's structure and ground state.", "r²SCAN can choose the wrong magnetic order, or give one to a crystal that really has none."], "caution": "Some of these results are doubtful; see the notes after them.", "structure": {"cell": {"a": 4.682, "b": 5.036, "c": 5.121, "alpha": 95.9, "beta": 98.36, "gamma": 98.04}, "sites": [["Ba", "1a", 0, 0, 0], ["Au", "1h", 0.5, 0.5, 0.5], ["F", "2i", 0.1544, 0.5599, 0.2688], ["F", "2i", 0.269, 0.1653, 0.5564], ["F", "2i", 0.4367, 0.7462, 0.851]], "relaxed_in": "r²SCAN", "starting_structure": "a calculated one from the Open Quantum Materials Database"}, "values": {"gap_slope_with_pressure_meV_per_GPa": 2.6, "gap_slope_with_log_volume_eV": -0.1, "least_direct_gap_slope_with_log_volume_eV": 0.04, "log_moment_slope_with_log_volume": -0.04, "hydrostatic_bulk_modulus_GPa": 40.2}, "ground_state": {"method": "r²SCAN", "program": "dft", "energy_above_hull_meV_per_atom": 22, "band_gap_eV": 1.24, "band_gap_with_spin_orbit_eV": 1.17, "magnetic_order": "antiferromagnetic"}, "notes_on_the_results": {"notes": ["With 2% less and more volume (steps of 0.02 in ln V), and the shape and atoms relaxed, in the same magnetic order, the pressure changes by +0.86 and −0.75 GPa, which is a bulk modulus of 40.2 GPa. Each 1% of volume changes a by 0.23%, b by 0.42% and c by 0.38%, and the angles too.", "The r²SCAN gap changes by +1 meV when squeezed and by −3 meV when stretched, so dE/d ln V is −0.10 eV and dE/dP is 2.6 meV per GPa. The two sides differ, so that slope is rough.", "The least direct gap changes by −2 meV when squeezed and by 0 meV when stretched, so its dE/d ln V is 0.04 eV and its dE/dP is −1.0 meV per GPa. The two sides differ, so that slope is rough.", "The integral of the spin density's size, which is 0.13 μB per atom, changes by +0.06% when squeezed and by −0.09% when stretched, so d ln m/d ln V is −0.04.", "A slope of under 1 eV in the volume is within the method's error, so even its sign is unsure.", "The remaining notes are on the crystal's structure and ground state.", "Without a U, the gap in r²SCAN of a compound with moments on an open d shell can be several times too narrow."]}, "run_times": {"this_property": ["r²SCAN relaxation in a fixed cell, 9 runs (16 atoms, 168 k-points, spin-polarised): from 27 s (4 steps) to 79 s (6 steps) on 16 vCPUs, summing to 6.7 min.", "r²SCAN single point with band energies, 3 runs (16 atoms, 168 k-points, spin-polarised): from 24 s to 29 s (both of those: bands at 75 k-points) on 16 vCPUs (AMD EPYC), summing to 82 s.", "Together these used 2.2 vCPU-hours."]}}